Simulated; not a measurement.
{"material": "amorphous SiO₂/largely crystalline HfO₂ with an oxide layer of 75% Eu and 25% U", "family": "dipole layers between amorphous silica and largely crystalline hafnia", "design": {"dopant": "Eu", "codopant": "U", "share": 25}, "added_cations_1e14_per_cm2": {"Eu": 5.44, "U": 1.81}, "method": "Learned potentials made this structure. NEP89 quenched the two films, and PET-MAD relaxed them, and then, with every mass set to 25 u, melted the middle of the stack at 5000 K, held it at 3200 K for 4.5 ps, cooled it to 1400 K in 9 ps and then to 100 K, and relaxed it. r²SCAN in VASP at 420 eV (PAW, Γ point, dipole correction) then relaxed it for up to 12 steps, towards 0.12 eV/Å. Atoms tagged 0 stayed where the potentials put them, and those tagged 2 moved as one body. A threshold shift is the vacuum step of a blank, which is the same stack with a layer of HfO₂, less this stack's. The learned potential is poor for open 4f shells, so it melted Y in place of Eu, and only the DFT relaxation tells the two apart. There Eu is trivalent, with its 4f electrons held in the core, so their levels are left out of the gap. Our DFT code has no PAW file of Eu, Gd or Yb with 4f in the core, so VASP calculated these cells. The undoped ones are our DFT code's.", "check_against_measurements": "This method missed its check: for six elements, differences between mean shifts were 0.32 V off, where 0.25 was allowed and predicting no change gives 0.44. That supports a large change's direction, and not its size. The other quantities are unchecked. No measured shift was compared for Eu. No measured shift was compared for U.", "limits": "There is no silicon channel, gate metal or fixed charge, and the layer was put at the interface by hand. The potentials have no explicit long-range electrostatics. PET-MAD's energies favour large dipoles more than r²SCAN's do, so it probably exaggerates differences between layers. The slab's free faces can set its gap. The melt's height is fixed by an assumed volume for each oxide, which the added thickness mostly repeats.", "note": "This is one small glass. Its step scatters from glass to glass by 0.6 to 1.2 V, depending on the layer, so only the mean of many is a prediction. A state's shares are of its weight inside VASP's PAW spheres, and another division would give other shares.", "zero_of_the_shifts": "The blank only adds HfO₂ to HfO₂, which should shift nothing, yet its vacuum step lies 0.26 ± 0.05 V from that of the stack with no layer, for an unknown cause. So the zero of these shifts is unsure by about that much, and those from the blank were mostly more negative than the measured ones.", "threshold_shift_of_all_cells_V": {"mean": -0.337, "standard_error": 0.071, "cells": 123, "mean_from_the_stack_with_no_layer": -0.099}, "r2SCAN": {"vacuum_step_hafnia_less_silica_eV": -2.201, "slab_gap_eV": 1.61, "highest_filled_state_shares": {"O": 0.98, "Si": 0.0, "Hf": 0.0, "U": 0.0, "Eu": 0.02}, "lowest_empty_state_shares": {"O": 0.06, "Si": 0.0, "Hf": 0.01, "U": 0.93, "Eu": 0.0}, "threshold_shift_V": 0.676, "largest_force_left_eV_per_angstrom": 0.259, "dopants": {"Eu": {"effective_coordination_number": 5.72, "oxygen_bond_angstrom": 2.325, "share_of_its_oxygens_on_Si": 0.52, "share_of_its_oxygens_on_Hf": 0.52}, "U": {"effective_coordination_number": 5.1, "oxygen_bond_angstrom": 2.083, "share_of_its_oxygens_on_Si": 0.25, "share_of_its_oxygens_on_Hf": 0.58}}, "Si_O_Si_bridges": 40, "oxygens_on_one_Si": 16, "O_O_bonds": 0}, "structure_from_the_learned_potentials": {"cell_angstrom": [10.5, 10.5, 30.0], "elements": "O Si Si O O O Si O O O O Si O Si Si O Si Si O O O Si Si O O O O O O O O O Si O O O Si Si O O O Si O O O O Si O Si O Si O O O O Si O O Si Si O O Si Si O O Si O Si O O O Hf O O Hf O O Hf O O O Hf Hf Hf O O Hf O O Hf O O Hf O O O Hf O O O O O O Hf Hf O O O O O O O O O O O Hf Hf O O O O O O Hf Hf O O Hf O O Hf Hf Hf O O O O Hf O Hf Hf Hf O O O O O U O Eu Eu Eu O O O Eu O O U Eu O Eu O O O", "tags": "11011110011110101111101110110111100101000000001100000110011111001001000012212211222112212211122211111112211121121222122111212212221122222111122111111111111111111111111", "positions_angstrom": [[1.684, 3.05, 10.034], [1.736, 8.064, 9.571], [0.545, 3.571, 9.012], [8.548, 2.076, 12.99], [10.005, 4.231, 10.133], [3.068, 10.366, 12.645], [4.859, 7.265, 15.818], [4.433, 6.752, 5.425], [5.133, 9.379, 5.921], [7.496, 1.634, 8.958], [4.845, 5.477, 9.656], [8.624, 4.974, 10.631], [1.805, 9.337, 15.336], [8.955, 9.348, 7.062], [4.777, 5.07, 14.052], [5.259, 4.156, 5.481], [1.099, 6.814, 12.048], [5.422, 7.646, 13.046], [9.597, 1.134, 10.633], [5.98, 8.106, 16.55], [8.56, 5.16, 12.212], [8.358, 6.497, 8.315], [9.838, 1.55, 12.216], [5.563, 6.706, 18.937], [3.098, 3.215, 12.264], [4.256, 7.725, 7.863], [8.752, 6.439, 9.874], [0.615, 7.603, 10.685], [6.817, 6.023, 8.239], [0.542, 6.927, 17.012], [1.451, 5.232, 11.821], [5.052, 6.066, 12.802], [6.216, 0.673, 9.494], [9.848, 2.943, 8.038], [9.446, 10.3, 8.276], [3.185, 5.109, 14.478], [4.066, 5.213, 5.859], [1.7, 3.603, 11.596], [5.896, 3.523, 7.892], [5.955, 1.586, 5.966], [10.474, 4.151, 5.748], [6.244, 3.152, 6.346], [1.408, 8.662, 8.099], [2.59, 8.597, 5.858], [10.284, 9.016, 6.136], [8.441, 7.936, 7.636], [6.132, 1.037, 16.446], [6.189, 1.194, 14.828], [6.064, 0.06, 6.58], [7.864, 3.404, 6.159], [1.165, 8.214, 6.566], [2.559, 4.74, 5.412], [1.379, 4.453, 7.915], [4.811, 8.568, 11.86], [0.557, 2.716, 12.402], [1.242, 4.994, 6.363], [0.971, 6.608, 6.394], [2.513, 6.641, 9.428], [3.245, 8.978, 11.825], [8.606, 0.535, 9.486], [5.314, 1.19, 10.709], [7.23, 4.277, 10.082], [9.262, 3.897, 6.823], [3.867, 6.323, 8.652], [2.69, 9.146, 10.315], [5.434, 0.229, 8.079], [4.122, 8.143, 6.264], [7.373, 10.041, 10.002], [6.134, 4.733, 8.953], [9.126, 5.378, 7.465], [7.634, 10.082, 6.422], [3.843, 5.244, 7.458], [3.804, 7.659, 19.26], [5.568, 7.637, 22.772], [5.567, 10.36, 22.578], [1.584, 0.3, 14.056], [9.067, 7.636, 22.77], [7.319, 5.15, 24.533], [2.319, 4.965, 20.497], [7.464, 1.019, 20.926], [9.07, 10.36, 22.579], [0.317, 2.709, 24.583], [9.067, 3.857, 24.16], [9.104, 10.108, 20.382], [9.74, 5.317, 16.796], [3.816, 5.151, 24.533], [9.066, 2.386, 22.77], [5.665, 5.36, 20.379], [3.817, 7.959, 24.585], [7.317, 2.709, 24.588], [8.926, 5.06, 20.444], [3.659, 1.028, 20.838], [2.05, 8.79, 18.767], [9.069, 9.106, 24.162], [0.318, 7.958, 24.585], [0.318, 10.401, 24.536], [5.422, 5.791, 15.414], [2.014, 10.158, 20.435], [9.108, 0.913, 18.807], [10.228, 3.514, 17.498], [7.001, 2.352, 17.035], [7.19, 9.221, 19.846], [9.259, 6.035, 18.717], [0.316, 5.151, 24.533], [2.068, 3.856, 24.16], [0.247, 2.203, 18.924], [4.138, 4.076, 19.99], [5.66, 1.489, 19.263], [7.317, 10.399, 24.535], [9.332, 3.173, 20.04], [7.404, 6.298, 21.008], [9.069, 5.11, 22.576], [7.067, 4.104, 19.666], [2.068, 10.359, 22.578], [5.568, 5.111, 22.577], [5.568, 2.386, 22.773], [4.718, 9.4, 18.618], [5.568, 3.857, 24.16], [7.317, 6.522, 23.06], [3.52, 7.462, 16.727], [8.44, 7.339, 16.426], [0.328, 0.955, 20.841], [2.068, 2.385, 22.77], [3.87, 6.377, 20.984], [3.818, 2.71, 24.586], [3.817, 1.27, 23.061], [7.506, 2.21, 19.115], [7.318, 7.958, 24.587], [2.067, 5.11, 22.577], [2.068, 9.106, 24.161], [1.936, 0.852, 18.592], [3.738, 8.976, 20.824], [0.317, 6.521, 23.059], [5.568, 9.107, 24.162], [0.316, 1.27, 23.06], [2.067, 7.637, 22.769], [3.817, 10.4, 24.536], [0.308, 8.876, 20.629], [2.82, 3.347, 16.866], [0.442, 7.417, 19.061], [1.689, 3.304, 19.722], [7.317, 1.271, 23.062], [3.817, 6.522, 23.059], [5.407, 10.312, 20.366], [5.513, 3.657, 13.811], [0.191, 7.008, 13.385], [2.42, 7.718, 12.531], [0.732, 4.975, 15.343], [9.368, 8.782, 18.619], [1.962, 3.336, 15.128], [0.012, 0.232, 12.908], [8.55, 6.517, 13.82], [1.783, 7.041, 15.194], [3.677, 2.339, 18.762], [8.469, 4.862, 15.32], [3.08, 1.697, 14.477], [0.708, 1.762, 15.247], [3.09, 9.905, 17.1], [2.208, 6.279, 19.039], [7.07, 10.307, 17.06], [7.516, 8.393, 17.804], [4.621, 1.749, 12.713], [6.961, 7.82, 13.334], [7.526, 2.963, 14.618], [4.563, 1.01, 16.919], [4.495, 8.016, 14.404], [0.313, 6.025, 20.814]]}, "structure_after_r2SCAN": {"cell_angstrom": [10.5, 10.5, 30.0], "elements": "O Si Si O O O Si O O O O Si O Si Si O Si Si O O O Si Si O O O O O O O O O Si O O O Si Si O O O Si O O O O Si O Si O Si O O O O Si O O Si Si O O Si Si O O Si O Si O O O Hf O O Hf O O Hf O O O Hf Hf Hf O O Hf O O Hf O O Hf O O O Hf O O O O O O Hf Hf O O O O O O O O O O O Hf Hf O O O O O O Hf Hf O O Hf O O Hf Hf Hf O O O O Hf O Hf Hf Hf O O O O O U O Eu Eu Eu O O O Eu O O U Eu O Eu O O O", "tags": "11011110011110101111101110110111100101000000001100000110011111001001000012212211222112212211122211111112211121121222122111212212221122222111122111111111111111111111111", "positions_angstrom": [[1.721, 3.071, 10.038], [1.736, 8.084, 9.54], [0.545, 3.571, 9.012], [8.527, 1.782, 12.628], [10.011, 4.268, 10.114], [3.312, 10.295, 12.541], [5.479, 7.355, 15.336], [4.433, 6.752, 5.425], [5.133, 9.379, 5.921], [7.502, 1.654, 8.928], [4.837, 5.462, 9.652], [8.62, 4.955, 10.645], [2.117, 9.342, 15.058], [8.955, 9.348, 7.062], [5.192, 5.094, 13.674], [5.259, 4.156, 5.481], [1.211, 6.772, 11.916], [5.685, 7.631, 12.545], [9.764, 1.117, 10.41], [6.672, 8.284, 15.787], [8.56, 5.049, 12.27], [8.358, 6.497, 8.315], [9.944, 1.453, 11.99], [6.368, 6.727, 18.378], [2.908, 2.967, 12.564], [4.256, 7.725, 7.863], [8.72, 6.429, 9.899], [0.617, 7.59, 10.632], [6.817, 6.023, 8.239], [1.128, 6.94, 16.583], [1.59, 5.194, 11.768], [5.35, 6.041, 12.372], [6.24, 0.674, 9.456], [9.848, 2.943, 8.038], [9.446, 10.3, 8.276], [3.694, 5.121, 14.269], [4.066, 5.213, 5.859], [1.679, 3.544, 11.625], [5.896, 3.523, 7.892], [5.955, 1.586, 5.966], [10.474, 4.151, 5.748], [6.244, 3.152, 6.346], [1.408, 8.662, 8.099], [2.59, 8.597, 5.858], [10.284, 9.016, 6.136], [8.441, 7.936, 7.636], [6.833, 1.081, 16.1], [6.655, 1.229, 14.505], [6.064, 0.06, 6.58], [7.864, 3.404, 6.159], [1.165, 8.214, 6.566], [2.559, 4.74, 5.412], [1.379, 4.453, 7.915], [4.924, 8.528, 11.438], [0.364, 2.799, 12.231], [1.242, 4.994, 6.363], [0.971, 6.608, 6.394], [2.535, 6.667, 9.45], [3.386, 8.965, 11.623], [8.618, 0.552, 9.43], [5.332, 1.191, 10.66], [7.221, 4.273, 10.1], [9.262, 3.897, 6.823], [3.867, 6.323, 8.652], [2.655, 9.226, 10.228], [5.434, 0.229, 8.079], [4.122, 8.143, 6.264], [7.397, 10.069, 9.994], [6.134, 4.733, 8.953], [9.126, 5.378, 7.465], [7.634, 10.082, 6.422], [3.843, 5.244, 7.458], [4.526, 7.652, 18.686], [6.366, 7.646, 22.266], [6.365, 10.369, 22.072], [1.804, 0.305, 13.834], [9.865, 7.645, 22.264], [8.117, 5.159, 24.027], [3.072, 5.024, 20.01], [8.344, 1.064, 20.459], [9.868, 10.369, 22.073], [1.115, 2.719, 24.077], [9.865, 3.866, 23.654], [9.86, 10.104, 19.892], [10.457, 5.25, 16.412], [4.614, 5.16, 24.028], [9.864, 2.395, 22.264], [6.446, 5.404, 19.899], [4.615, 7.968, 24.079], [8.115, 2.718, 24.083], [9.684, 5.04, 20.006], [4.417, 1.027, 20.376], [2.801, 8.815, 18.276], [9.867, 9.116, 23.656], [1.116, 7.968, 24.079], [1.116, 10.41, 24.03], [6.077, 5.886, 14.873], [2.76, 10.156, 19.95], [9.909, 0.911, 18.323], [11.343, 3.487, 16.948], [7.712, 2.385, 16.651], [7.898, 9.226, 19.548], [10.104, 5.914, 18.314], [1.114, 5.16, 24.028], [2.866, 3.866, 23.654], [1.054, 2.179, 18.51], [4.904, 4.171, 19.551], [6.472, 1.466, 18.917], [8.115, 10.408, 24.03], [10.091, 3.201, 19.442], [8.184, 6.329, 20.508], [9.867, 5.119, 22.07], [7.814, 4.09, 19.273], [2.866, 10.368, 22.073], [6.366, 5.12, 22.071], [6.366, 2.395, 22.267], [5.693, 9.29, 18.111], [6.366, 3.866, 23.654], [8.115, 6.531, 22.554], [4.256, 7.514, 16.397], [8.924, 7.289, 16.257], [1.11, 0.98, 20.361], [2.866, 2.394, 22.265], [4.654, 6.453, 20.454], [4.616, 2.719, 24.08], [4.615, 1.279, 22.556], [8.297, 2.202, 18.686], [8.116, 7.967, 24.081], [2.865, 5.119, 22.071], [2.866, 9.115, 23.655], [2.68, 0.868, 18.126], [4.488, 9.012, 20.236], [1.115, 6.53, 22.553], [6.366, 9.116, 23.656], [1.114, 1.28, 22.554], [2.865, 7.646, 22.263], [4.615, 10.41, 24.031], [1.083, 8.916, 20.133], [3.656, 3.457, 16.505], [1.123, 7.446, 18.588], [2.436, 3.329, 19.343], [8.115, 1.28, 22.556], [4.615, 6.531, 22.553], [6.149, 10.284, 19.924], [5.819, 3.64, 13.457], [0.369, 7.02, 13.277], [2.597, 7.66, 12.328], [1.276, 4.949, 14.87], [9.936, 8.695, 18.264], [2.45, 3.277, 15.025], [0.251, 0.201, 12.658], [8.701, 6.702, 13.8], [2.366, 7.05, 14.755], [4.479, 2.364, 18.394], [9.015, 4.866, 15.165], [3.428, 1.361, 14.689], [0.979, 1.935, 14.763], [3.741, 9.999, 16.508], [2.92, 6.301, 18.534], [7.788, 10.344, 16.699], [7.927, 8.417, 17.484], [4.976, 1.599, 12.754], [7.212, 7.909, 12.788], [7.984, 3.167, 14.11], [5.317, 1.028, 16.676], [4.808, 7.982, 13.976], [1.084, 6.071, 20.368]]}, "run_times": ["melt and quench of 2 cells with the learned potential PET-MAD, 64 runs (167 atoms): 3,577 to 6,317 s each on 4 vCPUs (AMD EPYC, Intel Xeon).", "r²SCAN relaxation in VASP, 128 runs (167 atoms): 1,064 to 16,756 s each on 16 vCPUs (AMD EPYC, Intel Xeon).", "HSE06 single point in VASP, 4 runs (167 atoms): 1,799 to 2,546 s each on 16 vCPUs (AMD EPYC)."]}